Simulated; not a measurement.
{"material": "amorphous SiO₂/largely crystalline HfO₂ with an oxide layer of 75% Gd and 25% In", "family": "dipole layers between amorphous silica and largely crystalline hafnia", "design": {"dopant": "Gd", "codopant": "In", "share": 25}, "added_cations_1e14_per_cm2": {"Gd": 5.44, "In": 1.81}, "method": "Learned potentials made this structure. NEP89 quenched the two films, and PET-MAD relaxed them, and then, with every mass set to 25 u, melted the middle of the stack at 5000 K, held it at 3200 K for 4.5 ps, cooled it to 1400 K in 9 ps and then to 100 K, and relaxed it. r²SCAN in VASP at 420 eV (PAW, Γ point, dipole correction) then relaxed it for up to 12 steps, towards 0.12 eV/Å. Atoms tagged 0 stayed where the potentials put them, and those tagged 2 moved as one body. A threshold shift is the vacuum step of a blank, which is the same stack with a layer of HfO₂, less this stack's. The learned potential is poor for open 4f shells, so it melted Y in place of Gd, and only the DFT relaxation tells the two apart. There Gd is trivalent, with its 4f electrons held in the core, so their levels are left out of the gap. Our DFT code has no PAW file of Eu, Gd or Yb with 4f in the core, so VASP calculated these cells. The undoped ones are our DFT code's.", "check_against_measurements": "This method missed its check: for six elements, differences between mean shifts were 0.32 V off, where 0.25 was allowed and predicting no change gives 0.44. That supports a large change's direction, and not its size. The other quantities are unchecked. Measured with Gd alone, in other stacks: about −0.35 V from a cap of unknown dose, though +0.11 V without the gate's silicon overlayer (Caraveo-Frescas et al., Applied Physics Letters, 2012). No measured shift was compared for In.", "limits": "There is no silicon channel, gate metal or fixed charge, and the layer was put at the interface by hand. The potentials have no explicit long-range electrostatics. PET-MAD's energies favour large dipoles more than r²SCAN's do, so it probably exaggerates differences between layers. The slab's free faces can set its gap. The melt's height is fixed by an assumed volume for each oxide, which the added thickness mostly repeats.", "note": "This is one small glass. Its step scatters from glass to glass by 0.6 to 1.2 V, depending on the layer, so only the mean of many is a prediction. A state's shares are of its weight inside VASP's PAW spheres, and another division would give other shares.", "zero_of_the_shifts": "The blank only adds HfO₂ to HfO₂, which should shift nothing, yet its vacuum step lies 0.26 ± 0.05 V from that of the stack with no layer, for an unknown cause. So the zero of these shifts is unsure by about that much, and those from the blank were mostly more negative than the measured ones.", "threshold_shift_of_all_cells_V": {"mean": -0.324, "standard_error": 0.075, "cells": 127, "mean_from_the_stack_with_no_layer": -0.064}, "r2SCAN": {"vacuum_step_hafnia_less_silica_eV": 0.029, "slab_gap_eV": 2.819, "highest_filled_state_shares": {"O": 0.88, "Si": 0.0, "Hf": 0.12, "Gd": 0.0, "In": 0.0}, "lowest_empty_state_shares": {"O": 0.42, "Si": 0.02, "Hf": 0.03, "Gd": 0.06, "In": 0.46}, "threshold_shift_V": -1.724, "largest_force_left_eV_per_angstrom": 0.199, "dopants": {"Gd": {"effective_coordination_number": 5.15, "oxygen_bond_angstrom": 2.288, "share_of_its_oxygens_on_Si": 0.36, "share_of_its_oxygens_on_Hf": 0.64}, "In": {"effective_coordination_number": 4.81, "oxygen_bond_angstrom": 2.159, "share_of_its_oxygens_on_Si": 0.78, "share_of_its_oxygens_on_Hf": 0.11}}, "Si_O_Si_bridges": 43, "oxygens_on_one_Si": 10, "O_O_bonds": 0}, "structure_from_the_learned_potentials": {"cell_angstrom": [10.5, 10.5, 29.0], "elements": "O O O O O Si Si O O O O O O O Si O O Si O O O Si Si Si Si O O Si O O O Si O Si O O O O O O O Si O O O Si O Si O O Si Si O O Si O Si O O Si Si O O O Si O Si O O Si O Si O O O O Hf Hf O Hf Hf O O O O O O O O Hf O O Hf Hf O Hf O Hf Hf O O O Hf O Hf Hf O Hf O Hf O O O O Hf O Hf Hf O Hf O Hf O Hf O O O O O O O O O O O O O O O Hf Hf Hf O O O O O O Gd In Gd O Gd Gd O Gd O O O Gd O O O In", "tags": "00010000110000011110000101110100111110010010011010111110110100111001111021121221221111122221212221111121122211212212122211121112221211222121211211111111111111111111", "positions_angstrom": [[8.595, 2.858, 5.084], [7.49, 2.323, 7.394], [4.572, 2.184, 7.678], [3.561, 2.071, 10.105], [8.938, 7.068, 8.335], [7.246, 3.088, 5.985], [4.482, 1.883, 6.089], [7.182, 4.684, 6.268], [7.418, 3.706, 11.622], [4.787, 0.016, 9.287], [0.291, 10.341, 7.748], [3.583, 8.041, 5.632], [9.866, 8.601, 6.042], [5.073, 6.066, 6.196], [10.054, 2.414, 5.686], [9.868, 4.747, 11.625], [5.655, 7.002, 12.242], [4.82, 1.61, 9.186], [3.519, 1.678, 13.937], [5.875, 2.416, 5.405], [7.478, 7.368, 6.234], [3.532, 6.531, 6.236], [8.811, 2.454, 8.316], [3.117, 3.475, 10.695], [6.568, 6.095, 6.771], [8.819, 3.705, 9.34], [2.428, 9.587, 10.387], [4.438, 2.887, 13.386], [2.935, 6.519, 7.757], [3.472, 4.72, 9.71], [10.207, 0.818, 5.348], [3.209, 9.513, 6.22], [9.544, 1.66, 14.052], [9.748, 8.878, 11.624], [0.697, 8.176, 11.86], [2.091, 10.334, 12.895], [9.025, 1.15, 9.229], [2.65, 5.409, 5.422], [6.499, 6.269, 8.392], [6.136, 2.123, 9.999], [4.184, 0.282, 5.844], [2.167, 3.931, 5.963], [1.101, 5.666, 9.685], [8.343, 9.506, 7.861], [10.048, 2.59, 7.296], [7.631, 6.927, 9.338], [5.661, 2.07, 12.694], [9.527, 10.202, 8.758], [7.994, 5.918, 10.502], [0.786, 3.398, 5.26], [5.652, 8.162, 11.091], [2.066, 9.031, 11.898], [9.719, 9.257, 10.047], [4.432, 8.074, 9.994], [0.93, 4.968, 11.184], [2.064, 4.099, 7.598], [3.656, 9.346, 9.348], [3.223, 8.134, 12.562], [1.741, 9.798, 5.624], [8.521, 4.449, 10.73], [8.673, 8.107, 7.066], [3.147, 9.31, 7.822], [8.678, 7.926, 12.343], [5.722, 9.551, 12.006], [8.716, 0.664, 13.111], [3.262, 2.797, 5.559], [2.335, 5.307, 8.668], [6.976, 8.183, 10.114], [7.898, 1.185, 11.818], [6.754, 2.245, 11.503], [9.877, 10.263, 12.44], [0.245, 10.005, 6.158], [4.016, 2.796, 23.849], [5.326, 2.749, 20.198], [0.561, 10.324, 15.823], [1.574, 2.796, 23.91], [9.389, 1.226, 19.832], [2.724, 4.545, 23.484], [9.224, 8.045, 21.896], [1.156, 9.77, 17.613], [0.135, 6.294, 22.386], [9.265, 9.8, 23.846], [5.355, 8.242, 17.701], [5.535, 6.204, 16.13], [0.301, 2.652, 16.096], [5.162, 9.991, 20.235], [8.559, 4.446, 14.593], [9.264, 2.799, 23.848], [6.823, 2.797, 23.903], [2.723, 1.045, 23.483], [6.504, 1.047, 22.085], [2.863, 2.932, 19.464], [7.97, 4.546, 23.477], [4.273, 4.608, 19.646], [1.574, 9.793, 23.908], [0.137, 2.797, 22.38], [9.226, 1.053, 21.892], [9.524, 4.51, 19.612], [1.52, 2.589, 17.97], [7.708, 0.666, 19.021], [1.654, 5.656, 12.422], [0.459, 4.356, 18.132], [2.723, 8.044, 23.486], [3.077, 6.188, 15.376], [9.379, 4.084, 16.28], [5.385, 6.297, 22.376], [6.499, 4.547, 22.086], [7.97, 8.046, 23.478], [7.672, 8.084, 19.205], [4.182, 4.602, 16.399], [3.976, 1.047, 21.898], [7.999, 7.289, 14.946], [6.823, 6.298, 23.901], [4.016, 9.799, 23.855], [9.489, 8.071, 19.806], [3.975, 8.051, 21.899], [4.248, 7.783, 16.183], [7.973, 1.047, 23.475], [1.252, 1.046, 22.094], [0.139, 9.794, 22.379], [0.085, 8.101, 18.087], [6.682, 2.51, 18.422], [2.449, 0.555, 18.478], [5.386, 2.797, 22.377], [5.282, 6.075, 20.28], [5.41, 4.017, 17.927], [0.12, 2.816, 20.207], [1.25, 4.548, 22.098], [1.576, 6.294, 23.916], [4.019, 6.297, 23.852], [7.934, 2.537, 16.837], [6.824, 9.798, 23.904], [7.632, 9.462, 16.936], [10.298, 9.861, 20.227], [9.221, 4.553, 21.893], [3.972, 4.551, 21.896], [9.265, 6.296, 23.857], [8.142, 3.038, 19.704], [1.252, 8.041, 22.097], [4.006, 1.148, 19.718], [5.385, 9.798, 22.38], [6.39, 9.648, 18.626], [4.993, 8.908, 14.713], [6.501, 8.048, 22.087], [1.527, 3.446, 10.979], [3.244, 5.499, 18.053], [0.014, 5.773, 15.697], [4.67, 4.078, 14.423], [1.176, 1.384, 14.478], [4.178, 10.192, 13.3], [3.685, 6.073, 13.15], [2.858, 3.071, 16.592], [1.359, 6.363, 17.214], [8.801, 0.589, 16.179], [7.768, 10.358, 14.151], [9.476, 6.144, 13.819], [2.48, 8.4, 16.953], [10.307, 6.29, 20.226], [3.849, 3.811, 12.122], [7.37, 7.085, 17.019], [10.4, 0.998, 18.086], [5.316, 0.996, 18.127], [8.536, 5.254, 17.921], [6.943, 8.454, 13.656]]}, "structure_after_r2SCAN": {"cell_angstrom": [10.5, 10.5, 29.0], "elements": "O O O O O Si Si O O O O O O O Si O O Si O O O Si Si Si Si O O Si O O O Si O Si O O O O O O O Si O O O Si O Si O O Si Si O O Si O Si O O Si Si O O O Si O Si O O Si O Si O O O O Hf Hf O Hf Hf O O O O O O O O Hf O O Hf Hf O Hf O Hf Hf O O O Hf O Hf Hf O Hf O Hf O O O O Hf O Hf Hf O Hf O Hf O Hf O O O O O O O O O O O O O O O Hf Hf Hf O O O O O O Gd In Gd O Gd Gd O Gd O O O Gd O O O In", "tags": "00010000110000011110000101110100111110010010011010111110110100111001111021121221221111122221212221111121122211212212122211121112221211222121211211111111111111111111", "positions_angstrom": [[8.595, 2.858, 5.084], [7.49, 2.323, 7.394], [4.572, 2.184, 7.678], [3.652, 2.103, 10.145], [8.938, 7.068, 8.335], [7.246, 3.088, 5.985], [4.482, 1.883, 6.089], [7.182, 4.684, 6.268], [7.378, 3.829, 11.561], [4.838, 0.03, 9.24], [0.291, 10.341, 7.748], [3.583, 8.041, 5.632], [9.866, 8.601, 6.042], [5.073, 6.066, 6.196], [10.054, 2.414, 5.686], [9.925, 4.732, 11.584], [5.759, 7.106, 12.215], [4.868, 1.623, 9.179], [3.75, 1.865, 14.015], [5.875, 2.416, 5.405], [7.478, 7.368, 6.234], [3.532, 6.531, 6.236], [8.811, 2.454, 8.316], [3.208, 3.513, 10.725], [6.568, 6.095, 6.771], [8.817, 3.719, 9.328], [2.48, 9.625, 10.351], [4.654, 3.041, 13.389], [2.935, 6.519, 7.757], [3.496, 4.736, 9.692], [10.207, 0.818, 5.348], [3.209, 9.513, 6.22], [9.753, 1.893, 13.928], [9.886, 9.034, 11.597], [0.821, 8.342, 11.958], [2.313, 10.573, 12.78], [9.022, 1.147, 9.218], [2.65, 5.409, 5.422], [6.499, 6.269, 8.392], [6.211, 2.136, 9.943], [4.184, 0.282, 5.844], [2.167, 3.931, 5.963], [1.118, 5.656, 9.693], [8.343, 9.506, 7.861], [10.048, 2.59, 7.296], [7.638, 6.949, 9.334], [5.77, 2.108, 12.637], [9.527, 10.202, 8.758], [8.081, 5.991, 10.504], [0.786, 3.398, 5.26], [5.741, 8.261, 11.074], [2.204, 9.194, 11.913], [9.848, 9.26, 10.003], [4.497, 8.113, 9.992], [0.986, 4.98, 11.206], [2.064, 4.099, 7.598], [3.706, 9.365, 9.33], [3.353, 8.304, 12.594], [1.741, 9.798, 5.624], [8.561, 4.503, 10.716], [8.673, 8.107, 7.066], [3.147, 9.31, 7.822], [8.765, 8.123, 12.258], [5.85, 9.677, 11.921], [8.916, 0.878, 13.018], [3.262, 2.797, 5.559], [2.335, 5.307, 8.668], [7.026, 8.249, 10.048], [8.076, 1.372, 11.728], [6.841, 2.317, 11.432], [10.048, 10.469, 12.305], [0.245, 10.005, 6.158], [4.583, 3.183, 23.654], [5.85, 3.128, 20.028], [0.95, 10.644, 15.732], [2.142, 3.182, 23.714], [9.868, 1.601, 19.657], [3.291, 4.932, 23.288], [9.791, 8.431, 21.7], [1.576, 10.146, 17.528], [0.703, 6.681, 22.19], [9.832, 10.187, 23.65], [5.75, 8.58, 17.622], [5.907, 6.538, 15.966], [0.718, 3.003, 15.937], [5.683, 10.394, 20.071], [9.004, 4.702, 14.469], [9.831, 3.186, 23.652], [7.39, 3.184, 23.707], [3.29, 1.432, 23.287], [7.071, 1.434, 21.889], [3.385, 3.305, 19.313], [8.537, 4.933, 23.281], [4.809, 4.994, 19.499], [2.142, 10.18, 23.713], [0.704, 3.183, 22.184], [9.794, 1.44, 21.696], [10.006, 4.87, 19.481], [1.989, 2.934, 17.888], [8.243, 1.005, 18.722], [1.688, 5.741, 12.418], [0.899, 4.674, 17.988], [3.29, 8.43, 23.29], [3.414, 6.468, 15.336], [9.805, 4.403, 16.172], [5.952, 6.684, 22.18], [7.067, 4.934, 21.89], [8.538, 8.433, 23.282], [8.149, 8.529, 19.091], [4.607, 4.925, 16.31], [4.543, 1.434, 21.702], [8.355, 7.548, 14.876], [7.391, 6.684, 23.705], [4.584, 10.186, 23.659], [9.972, 8.445, 19.644], [4.542, 8.438, 21.703], [4.61, 8.074, 16.154], [8.54, 1.434, 23.279], [1.819, 1.433, 21.898], [0.706, 10.181, 22.183], [0.447, 8.51, 17.885], [7.159, 2.872, 18.294], [2.919, 0.924, 18.364], [5.953, 3.183, 22.181], [5.886, 6.426, 20.082], [5.906, 4.376, 17.763], [0.63, 3.168, 20.028], [1.817, 4.934, 21.902], [2.144, 6.681, 23.72], [4.586, 6.684, 23.656], [8.366, 2.911, 16.696], [7.391, 10.184, 23.708], [7.96, 9.731, 16.744], [10.827, 10.228, 20.009], [9.788, 4.94, 21.697], [4.54, 4.938, 21.7], [9.832, 6.683, 23.661], [8.653, 3.356, 19.556], [1.819, 8.428, 21.901], [4.496, 1.531, 19.556], [5.952, 10.185, 22.184], [6.838, 10.01, 18.447], [5.267, 9.209, 14.666], [7.068, 8.435, 21.891], [1.627, 3.469, 11.061], [3.755, 5.901, 17.949], [0.404, 6.098, 15.605], [5.003, 4.276, 14.336], [1.42, 1.71, 14.312], [4.382, 10.411, 13.242], [3.836, 6.223, 13.129], [3.28, 3.46, 16.513], [1.738, 6.706, 17.16], [9.158, 0.888, 16.107], [7.985, 10.59, 14.068], [9.86, 6.459, 13.721], [2.88, 8.767, 16.89], [10.842, 6.668, 20.007], [3.971, 3.891, 12.121], [7.744, 7.368, 16.965], [10.887, 1.405, 17.937], [5.794, 1.384, 17.974], [8.984, 5.573, 17.835], [7.161, 8.676, 13.667]]}, "run_times": ["melt and quench of 2 cells with the learned potential PET-MAD, 64 runs (164 atoms): 2,525 to 8,018 s each on 4 vCPUs (AMD EPYC, Intel Xeon).", "r²SCAN relaxation in VASP, 128 runs (164 atoms): 1,011 to 12,956 s each on 16 vCPUs (AMD EPYC, Intel Xeon).", "HSE06 single point in VASP, 4 runs (164 atoms): 1,352 to 2,880 s each on 16 vCPUs (AMD EPYC)."]}